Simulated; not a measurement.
{"formula": "InGaO3", "space_group": "P6_3/mmc", "property": "core-level binding energy in X-ray photoemission", "of": {"line": "In 3d5/2"}, "method": {"name": "HSE06 without the valence electrons' spin–orbit coupling, with a core electron taken out of one atom in a supercell of 90 atoms, and the valence electrons relaxed (ΔSCF)", "program": "dft", "known_error": "In our tests without moments, this calculation in HSE06 put 15 measured lines of elements past Ti too low by 0.4 to 2.8 eV, so only differences between one element's crystals should be set against measurements."}, "notes": ["The hole leaves the supercell charged. The DFT code adds 0.49 eV for its periodic images, with the electrons' permittivity of 4.1 that it gives in r²SCAN.", "Counted from the valence band's top, an energy tells as much of that top as of the atom's charge, and a spectrum that is counted from the Fermi level would lie higher.", "The energies are the calculation's own, with no measured line to set their scale. In the supercell, the DFT code's search for a lower state of the electrons was off. Satellites, vibrations and surfaces are left out.", "The remaining notes are on the crystal's structure and ground state.", "The gap of an oxide of Zn, Cd, In or tetravalent Sn in r²SCAN is often half the real one."], "values": {"binding_energy_from_the_valence_band_top_eV": 439.18, "counted_from": "the valence band's top"}, "structure": {"cell": {"a": 3.321, "c": 12.045}, "sites": [["In", "2a", 0, 0, 0], ["Ga", "2c", "1/3", "2/3", 0.25], ["O", "2b", 0, 0, 0.25], ["O", "4f", "1/3", "2/3", 0.0875]], "relaxed_in": "r²SCAN", "starting_structure": "a measured one from the Crystallography Open Database"}, "ground_state": {"method": "r²SCAN", "program": "dft", "energy_above_hull_meV_per_atom": 0, "magnetic_order": "none"}, "notes_on_the_results": {"notes": ["The same calculation in plain r²SCAN gives 442.28 eV. Part of that difference is the core's own, and alike in all of the element's crystals."]}, "run_times": {"this_property": ["HSE06 single point (10 atoms, 72 k-points): 19 s on 16 vCPUs (Intel Xeon).", "r²SCAN DFPT permittivity and Born charges with their ground state (10 atoms, 243 k-points, 243-point k-mesh for the density and further k-points of its own for the field's response): 17 s on 16 vCPUs (AMD EPYC).", "pydefect, image-charge correction: 2 s on 4 vCPUs (AMD EPYC).", "HSE06 ΔSCF core-level binding energy from a ground state and a spin-polarised core-hole run (90 atoms, 2×2×2 k-mesh): 28 min on 32 vCPUs (AMD EPYC).", "r²SCAN single point (10 atoms, 72 k-points): 6 s on 4 vCPUs (AMD EPYC).", "r²SCAN ΔSCF core-level binding energy from a ground state and a spin-polarised core-hole run (90 atoms, 2×2×2 k-mesh): 49 s on 16 vCPUs (AMD EPYC).", "Together these used 15 vCPU-hours."]}}